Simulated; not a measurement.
{"formula": "V6FePt", "space_group": "Pm-3", "property": "magnetic ground state among collinear orders", "method": {"name": "r²SCAN", "program": "dft", "known_error": "On metals of V to Ni other than oxides and halides in our tests, it told rightly whether a magnet has a net moment or is an antiferromagnet in 82 of 96, made strong magnets' net moments 14% too large on average, and gave moments to 13 of 22 that have no magnetic order. Its competing phases and elements may have used any of our builds. Put on one zero, their energies agreed within 0.13 meV per atom in nine of ten, but about one magnetic run in fifty ended in another state."}, "notes": ["The moments are spins alone, and a site's is that within a sphere whose radius is about 0.4 of its atom's shortest bond.", "The values with spin–orbit coupling rest on a further run, with no atom moved and the spins started along c. All the others leave it out.", "r²SCAN puts the magnetic metals Cr, Fe and Co too low in energy beside many of their compounds, so one that has been made can seem unstable, most of all where that element is among its competing phases.", "Plain r²SCAN's moments in the antiferromagnetic metals that we tested were about right where the measured ones are large, but 1 to 2 μB too high where those are about 2 μB or less. Plain r²SCAN also gives moments, small or large, to many metals that have no magnetic order."], "caution": "Some of these results are doubtful; see the notes after them.", "values": {"magnetic_order": "antiferromagnetic", "kind_of_order_is_decided_in_this_method": true, "net_moment_μB_per_formula_unit": 0.0, "site_moments_μB": {"Fe": [2.04, -2.04]}, "with_spin_orbit": {"sizes_of_spin_moments_μB": {"Fe": 2.04}}, "without_it_on_the_same_k_points": {"sizes_of_spin_moments_μB": {"Fe": 2.04}}, "list_of_orders": [{"order": "the ground state's order (spins opposed in all of the Fe–Fe pairs at 4.72 Å)", "energy_meV_per_magnetic_atom": -47}, {"order": "spins opposed in 1/3 of the Fe–Fe pairs at 4.72 Å", "energy_meV_per_magnetic_atom": -3.8}, {"order": "parallel spins on Fe", "energy_meV_per_magnetic_atom": 0}, {"order": "no moments", "energy_meV_per_magnetic_atom": 68}]}, "structure": {"cell": {"a": 4.722}, "sites": [["V", "6f", 0.2445, 0, 0.5], ["Fe", "1a", 0, 0, 0], ["Pt", "1b", 0.5, 0.5, 0.5]], "relaxed_in": "r²SCAN", "starting_structure": "a guess, made by putting other elements into another crystal's structure, and relaxing or resizing it with learned potentials"}, "ground_state": {"method": "r²SCAN", "program": "dft", "energy_above_hull_meV_per_atom": 15}, "notes_on_the_results": {"notes": ["By their coarse meshes of k-points, the list's energies can be several meV off.", "Spins are opposed in all of the Fe–Fe pairs at 4.72 Å and in none at 6.68 Å. The spins form alternating (111) layers, 2.7 Å apart.", "This is the lowest state found from 19 collinear starts. The list's distances and energies, per Fe, are from rougher runs with fewer k-points, on the structure relaxed from parallel spins. With the two compared states relaxed and with the full k-points, this state lies 54 meV per Fe below the state whose large Fe spins are parallel."]}}